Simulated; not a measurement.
{"formula": "CaScAl", "space_group": "P6_3/mmc", "property": "electric field gradients and quadrupole couplings", "method": {"name": "r²SCAN", "program": "dft", "known_error": "In our tests on 74 crystals, 83 quadrupole couplings of various elements lay typically 10% from the measured ones, and within 25% four times in five, though small ones can be far off."}, "notes": ["The gradients are for atoms at rest. Vzz is the tensor's principal value of largest size. A coupling is the size of eQVzz/h, for the isotope's tabulated quadrupole moment Q (Stone, IAEA, INDC(NDS)-0833, 2021)."], "caution": "Some of these results are doubtful; see the notes after them.", "structure": {"cell": {"a": 5.089, "c": 6.678}, "sites": [["Ca", "2a", 0, 0, 0], ["Sc", "2c", "1/3", "2/3", 0.25], ["Al", "2d", "1/3", "2/3", 0.75]], "relaxed_in": "r²SCAN", "starting_structure": "a calculated one from the Alexandria database"}, "values": {"sites": {"Ca": {"Vzz_1e21_V_per_m2": 0.04}, "Sc": {"Vzz_1e21_V_per_m2": 0.64, "asymmetry": 0.0, "isotope": "45Sc", "quadrupole_coupling_size_MHz": 3.41, "highest_NQR_line_MHz": 0.73}, "Al": {"Vzz_1e21_V_per_m2": 1.53, "asymmetry": 0.0, "Vzz_axis": "along c", "isotope": "27Al", "quadrupole_coupling_size_MHz": 5.41, "highest_NQR_line_MHz": 1.62}}}, "ground_state": {"method": "r²SCAN", "program": "dft", "energy_above_hull_meV_per_atom": 122, "magnetic_order": "none"}, "notes_on_the_results": {"notes": ["By Löwdin's projections, Al's p orbital along the axis of Vzz holds 0.93 electrons, and the two across it 1.01 each on average. These counts move charge from anions to cations, so they compare only between sites with like neighbours, and to about 0.03 electron. In our tests an imbalance of under 0.2 electron followed the gradient poorly.", "At Ca and Sc, a coarser mesh of k-points may change the gradient by up to a quarter, or by 0.04 × 10²¹ V/m² where it is small.", "At Ca the asymmetry comes out as 0.00, and 43Ca's coupling and highest NQR line as 0.036 and 0.008 MHz. Only Vzz is given as a value, and it shows only that the gradient is near zero, since in a metal so small a one may be mostly the k-mesh's noise."]}, "run_times": {"this_property": ["r²SCAN single point with electric field gradients, 2 runs (6 atoms): 15 s (1,690 k-points) and 38 s (3,072 k-points) on 4 vCPUs (Intel Xeon).", "r²SCAN single point (6 atoms, 800 k-points): 11 s on 4 vCPUs (Intel Xeon).", "Together these used 4.3 vCPU-minutes."]}}